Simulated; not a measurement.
{"formula": "UBi", "space_group": "Pm-3m", "property": "plasma frequency and Fermi velocity", "method": {"name": "r²SCAN+rVV10", "program": "The DFT code and BoltzTraP2 26.3.1", "known_error": "In our tests on 28 metals, its plasma frequencies missed the measured ones by 13% in the median and were mostly too high, most of all in the magnets Fe and FeSn, at 1.7 and 2.6 times the measured."}, "notes": ["BoltzTraP2 interpolated the bands from 2109 irreducible k-points. The sums over the Fermi surface are at 300 K, without spin–orbit coupling. The plasma frequency is Drude's, unscreened. All electrons are taken to have one mean free path λ, which isn't calculated. Correlations that make electrons heavier are left out.", "In reality an actinide's 5f bands are much changed by spin–orbit coupling and by correlation, which are left out, so these figures are only a rough guide wherever those bands reach the Fermi level.", "These are the figures of the magnetic order that is given, and can change much with that order.", "The remaining notes are on the crystal's structure and ground state.", "A partly filled 5f shell has several states in r²SCAN, and a calculation can end in one that is up to 0.1 eV per atom above the lowest, with another gap and another ranking of the magnetic orders. In our tests, r²SCAN's volumes for metals with moments on uranium ran from 4% too small to 7% too large.", "DFT can miss strong correlation in the 5f bands of uranium, so the real states at the Fermi level may be quite different.", "r²SCAN+rVV10 can give a metal moments that are too large, or that the real one lacks, and can choose the wrong order."], "caution": "The crystal's structure or ground state is in some doubt; see the notes after the results.", "values": {"plasma_frequency_eV": 1.89, "rms_fermi_velocity_1e5_m_per_s": 3.21, "resistivity_times_mean_free_path_1e-16_ohm_m2": 52.1, "spin_polarisation_of_current_percent": -33}, "structure": {"cell": {"a": 3.826}, "sites": [["U", "1a", 0, 0, 0], ["Bi", "1b", 0.5, 0.5, 0.5]], "relaxed_in": "r²SCAN+rVV10", "starting_structure": "a calculated one from the Open Quantum Materials Database"}, "ground_state": {"method": "r²SCAN+rVV10", "program": "dft", "energy_above_hull_meV_per_atom": 109, "magnetic_order": "ferromagnetic"}, "notes_on_the_results": {"notes": ["The mean plasma frequency is 1.10 eV for the majority spin and 1.54 eV for the minority spin, which add in squares. In these sums the two spins have 0.28 and 0.09 states per eV and atom, with root-mean-square velocities of 2.15 and 5.20 × 10⁵ m/s. With one relaxation time, the current's spin polarisation is 33%, in favour of the minority spin.", "The remaining notes are on the crystal's structure and ground state.", "The crystal lies 109 meV per atom above another structure of this formula, in space group R-3m.", "The ground state's moments on uranium are the spins alone, without the orbital moments that spin–orbit coupling brings. The real moments on uranium, and their order, may be quite different, and in many such metals they vanish."]}, "run_times": {"this_property": ["r²SCAN+rVV10 single point with band energies, 7 runs (2 atoms, 3,456 k-points, spin-polarised): from 14 s (bands at 60 k-points) to 22 s (bands at 320 k-points) on 4 vCPUs (AMD EPYC), summing to 2.1 min.", "r²SCAN+rVV10 single point with band energies, 3 runs (2 atoms, 3,456 k-points, spin-polarised): from 8 s (bands at 1,055 k-points) to 10 s (bands at 819 k-points) on 16 vCPUs (AMD EPYC), summing to 27 s.", "BoltzTraP2, band interpolation and Boltzmann transport, 5 runs (2 atoms, 10 bands): from 11 s (60 irreducible k-points) to 71 s (2,109 irreducible k-points) on 4 vCPUs (AMD EPYC), summing to 2.2 min.", "Together these used 24 vCPU-minutes."]}}